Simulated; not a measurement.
{"formula": "CsK2ScF6", "space_group": "P2_1/c", "property": "electric field gradients and quadrupole couplings", "method": {"name": "r²SCAN", "program": "dft", "known_error": "In our tests on 74 crystals, 83 quadrupole couplings of various elements lay typically 10% from the measured ones, and within 25% four times in five, though small ones can be far off."}, "notes": ["The gradients are for atoms at rest. Vzz is the tensor's principal value of largest size. A coupling is the size of eQVzz/h, for the isotope's tabulated quadrupole moment Q (Stone, IAEA, INDC(NDS)-0833, 2021). A site's number counts its element's sites in the structure's order.", "The remaining notes are on the crystal's structure and ground state.", "The gap of a halide in r²SCAN is typically 25 to 35% too narrow, by our tests."], "values": {"sites": {"Cs": {"Vzz_1e21_V_per_m2": -13.5, "asymmetry": 0.53, "isotope": "133Cs", "quadrupole_coupling_size_MHz": 1.12, "highest_NQR_line_MHz": 0.234}, "K": {"Vzz_1e21_V_per_m2": -1.85, "asymmetry": 0.78, "isotope": "39K", "quadrupole_coupling_size_MHz": 2.7, "highest_NQR_line_MHz": 1.48}, "Sc": {"Vzz_1e21_V_per_m2": -1.25, "asymmetry": 0.55, "Vzz_axis": "along a", "isotope": "45Sc", "quadrupole_coupling_size_MHz": 6.64, "highest_NQR_line_MHz": 1.38}, "F1": {"Vzz_1e21_V_per_m2": 1.87, "asymmetry": 0.33}, "F2": {"Vzz_1e21_V_per_m2": 2.12, "asymmetry": 0.33}, "F3": {"Vzz_1e21_V_per_m2": 1.95, "asymmetry": 0.07}}}, "structure": {"cell": {"a": 6.273, "b": 6.842, "c": 10.791, "beta": 124.12}, "sites": [["Cs", "2a", 0, 0, 0], ["K", "4e", 0.218, 0.0284, 0.7257], ["Sc", "2d", 0.5, 0, 0.5], ["F", "4e", 0.2057, 0.1463, 0.4818], ["F", "4e", 0.2432, 0.7175, 0.8779], ["F", "4e", 0.4322, 0.1262, 0.3109]], "relaxed_in": "r²SCAN", "starting_structure": "a calculated one from the Alexandria database"}, "ground_state": {"method": "r²SCAN", "program": "dft", "energy_above_hull_meV_per_atom": 40, "magnetic_order": "none"}, "run_times": {"this_property": ["r²SCAN single point with electric field gradients (20 atoms, 96 k-points): 12 s on 16 vCPUs (Intel Xeon)."]}}